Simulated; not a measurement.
{"material": "amorphous SiO₂/largely crystalline HfO₂ with an oxide layer of 75% Tb and 25% P", "family": "dipole layers between amorphous silica and largely crystalline hafnia", "design": {"dopant": "Tb", "codopant": "P", "share": 25}, "added_cations_1e14_per_cm2": {"P": 1.81, "Tb": 5.44}, "method": "Learned potentials made this structure. NEP89 quenched the two films, and PET-MAD relaxed them, and then, with every mass set to 25 u, melted the middle of the stack at 5000 K, held it at 3200 K for 4.5 ps, cooled it to 1400 K in 9 ps and then to 100 K, and relaxed it. r²SCAN in our DFT code at 500 eV (PAW, Γ point, dipole correction) then relaxed it for up to 12 steps, towards 0.12 eV/Å. Atoms tagged 0 stayed where the potentials put them, and those tagged 2 moved as one body. The undoped stacks' and crystalline oxides' values were calculated beforehand in our DFT code, with the same PAW files. A threshold shift is the vacuum step of a blank, which is the same stack with a layer of HfO₂, less this stack's. The learned potential is poor for open 4f shells, so it melted Y in place of Tb, and only the DFT relaxation tells the two apart. There Tb is trivalent, with its 4f electrons held in the core, so their levels are left out of the gap. In trials with P alone, no chain of bonds joined the silica to the hafnia in 3 of 16 cells. The shift of such a cell is that of two separate faces with the oxide between them, and not of a bonded gate stack.", "check_against_measurements": "This method missed its check: for six elements, differences between mean shifts were 0.32 V off, where 0.25 was allowed and predicting no change gives 0.44. That supports a large change's direction, and not its size. The other quantities are unchecked. No measured shift was compared for P. No measured shift was compared for Tb.", "limits": "There is no silicon channel, gate metal or fixed charge, and the layer was put at the interface by hand. The potentials have no explicit long-range electrostatics. PET-MAD's energies favour large dipoles more than r²SCAN's do, so it probably exaggerates differences between layers. The slab's free faces can set its gap. The melt's height is fixed by an assumed volume for each oxide, which the added thickness mostly repeats.", "note": "This is one small glass. Its step scatters from glass to glass by 0.6 to 1.2 V, depending on the layer, so only the mean of many is a prediction. A state's shares are as our DFT code divides it among the atoms, and another division would give other shares.", "caution": "Some of these results are doubtful; see the notes after them.", "zero_of_the_shifts": "The blank only adds HfO₂ to HfO₂, which should shift nothing, yet its vacuum step lies 0.26 ± 0.05 V from that of the stack with no layer, for an unknown cause. So the zero of these shifts is unsure by about that much, and those from the blank were mostly more negative than the measured ones.", "threshold_shift_of_all_cells_V": {"mean": -0.314, "standard_error": 0.079, "cells": 126, "mean_from_the_stack_with_no_layer": -0.048}, "r2SCAN": {"vacuum_step_hafnia_less_silica_eV": -1.85, "slab_gap_eV": 3.135, "highest_filled_state_shares": {"O": 0.95, "Si": 0.02, "Hf": 0.01, "P": 0.0, "Tb": 0.02}, "lowest_empty_state_shares": {"O": 0.44, "Si": 0.0, "Hf": 0.56, "P": 0.0, "Tb": 0.0}, "threshold_shift_V": 0.511, "largest_force_left_eV_per_angstrom": 0.093, "dopants": {"P": {"effective_coordination_number": 3.94, "oxygen_bond_angstrom": 1.534, "share_of_its_oxygens_on_Si": 0.12, "share_of_its_oxygens_on_Hf": 0.38}, "Tb": {"effective_coordination_number": 4.76, "oxygen_bond_angstrom": 2.246, "share_of_its_oxygens_on_Si": 0.44, "share_of_its_oxygens_on_Hf": 0.48}}, "Si_O_Si_bridges": 43, "oxygens_on_one_Si": 10, "O_O_bonds": 0}, "structure_from_the_learned_potentials": {"cell_angstrom": [10.5, 10.5, 30.0], "elements": "O Si O O O O Si O O O Si O O O Si O O Si O Si O Si O O O Si O Si Si O Si Si O O O O Si O O O O O Si O O O O O Si Si Si Si O O O O O O O O Si O O Si Si Si O O Si O Si O Hf O O O Hf Hf Hf O O O Hf Hf O O O Hf Hf O O Hf O O O O Hf O O Hf Hf Hf O O O O O O Hf O Hf O O O O O Hf O Hf Hf O Hf O Hf O O O O O O Hf O Hf O O O O O Hf Hf O O O O O O P Tb O O O O Tb Tb O O P O O O O O Tb O Tb Tb", "tags": "1010111101100101101110101000101111011100001000010010101001000001011011002222222111221221121211111221122211222111212121212121212122112212121112111111111111111111111111", "positions_angstrom": [[4.648, 3.819, 12.26], [9.276, 6.598, 9.0], [4.654, 8.736, 11.28], [2.996, 5.014, 5.283], [5.39, 5.096, 10.114], [6.711, 10.354, 10.989], [5.414, 9.299, 14.862], [10.173, 10.33, 12.632], [1.563, 6.036, 7.014], [8.601, 6.139, 10.349], [1.246, 9.932, 12.833], [9.256, 2.443, 7.568], [2.486, 1.594, 9.007], [7.944, 1.291, 13.681], [8.118, 1.306, 7.456], [8.75, 1.434, 11.154], [2.352, 3.317, 13.042], [5.619, 5.34, 8.554], [2.083, 9.49, 11.503], [3.569, 9.886, 10.806], [7.01, 5.056, 12.064], [3.418, 9.474, 7.537], [10.002, 9.457, 16.073], [8.483, 7.932, 8.482], [7.429, 1.93, 17.023], [4.455, 5.193, 5.986], [5.246, 6.572, 5.624], [1.819, 4.564, 6.35], [5.943, 4.123, 11.295], [4.248, 5.209, 7.644], [0.992, 8.993, 15.793], [1.716, 2.815, 9.808], [8.269, 4.911, 14.422], [1.914, 0.893, 13.333], [0.328, 7.123, 8.946], [7.062, 7.755, 11.736], [9.192, 1.162, 12.704], [2.662, 3.969, 10.491], [0.644, 3.569, 8.855], [4.739, 2.2, 7.7], [10.146, 8.079, 6.572], [4.772, 8.794, 6.961], [6.134, 9.087, 11.842], [6.522, 4.073, 8.035], [7.016, 1.912, 6.422], [3.622, 9.763, 9.14], [6.17, 6.789, 8.082], [6.462, 2.642, 10.924], [5.922, 2.996, 6.944], [5.887, 7.631, 6.708], [7.285, 1.284, 10.485], [8.675, 8.676, 7.056], [1.996, 10.156, 16.331], [8.685, 10.321, 7.105], [1.046, 2.069, 11.073], [0.257, 4.085, 6.247], [2.465, 3.141, 6.872], [6.1, 9.53, 13.394], [2.119, 8.528, 7.39], [7.323, 1.287, 8.871], [10.026, 3.853, 7.701], [3.101, 0.407, 6.804], [5.366, 3.873, 5.684], [3.098, 4.42, 12.005], [0.922, 7.451, 7.453], [7.905, 6.388, 11.764], [10.212, 2.389, 13.216], [9.201, 5.213, 8.101], [1.208, 2.227, 12.669], [2.9, 5.88, 12.497], [3.167, 1.871, 7.552], [7.318, 8.254, 6.218], [9.676, 2.298, 23.187], [8.322, 9.302, 24.648], [3.071, 5.797, 24.658], [8.321, 5.797, 24.649], [9.689, 5.796, 23.181], [7.02, 4.045, 24.287], [9.689, 9.299, 23.179], [10.188, 2.312, 21.099], [3.082, 5.101, 15.69], [5.404, 2.828, 15.281], [1.774, 7.547, 24.288], [7.026, 7.548, 24.279], [4.939, 5.069, 20.879], [8.263, 0.562, 22.698], [5.872, 2.3, 24.716], [0.048, 0.551, 20.096], [8.421, 7.657, 20.42], [3.013, 4.04, 22.707], [3.169, 4.194, 18.446], [1.767, 0.55, 24.295], [1.518, 9.734, 20.643], [6.769, 8.784, 20.44], [6.581, 2.246, 20.897], [0.186, 3.959, 18.455], [4.155, 3.812, 16.732], [0.619, 2.298, 24.717], [5.542, 4.045, 22.903], [2.247, 1.137, 17.552], [6.887, 4.136, 20.872], [4.437, 5.798, 23.185], [0.293, 4.045, 22.904], [5.881, 5.803, 24.707], [9.412, 9.41, 21.084], [1.872, 1.702, 19.639], [3.026, 7.55, 22.703], [5.541, 0.552, 22.903], [4.425, 2.299, 23.194], [8.62, 0.874, 19.424], [4.909, 8.703, 19.284], [9.503, 5.911, 21.077], [5.882, 9.296, 24.709], [5.991, 7.437, 18.004], [5.552, 7.549, 22.891], [6.101, 0.071, 18.797], [7.02, 0.55, 24.286], [1.622, 5.219, 20.638], [4.436, 9.299, 23.187], [5.795, 0.84, 16.94], [3.063, 2.301, 24.676], [7.164, 0.347, 20.542], [8.264, 4.039, 22.699], [10.351, 4.21, 20.342], [0.63, 5.801, 24.712], [4.648, 0.244, 15.151], [3.07, 9.301, 24.659], [4.007, 2.301, 21.083], [0.293, 0.552, 22.904], [3.012, 0.561, 22.708], [9.169, 2.482, 17.986], [9.281, 7.989, 18.777], [1.768, 4.045, 24.294], [8.313, 2.3, 24.667], [6.516, 9.485, 16.089], [0.304, 7.548, 22.894], [4.261, 1.884, 17.605], [8.276, 7.55, 22.694], [3.172, 0.497, 20.565], [3.312, 4.093, 20.35], [3.518, 10.147, 18.727], [0.629, 9.295, 24.71], [0.152, 1.069, 18.087], [7.883, 6.039, 17.239], [3.544, 7.358, 19.615], [5.735, 4.859, 17.776], [6.66, 6.033, 18.116], [4.213, 1.686, 13.542], [2.234, 2.699, 16.306], [8.408, 3.713, 19.593], [4.022, 0.75, 11.565], [1.449, 7.501, 16.194], [2.724, 6.874, 14.477], [7.74, 2.967, 15.042], [4.43, 9.487, 21.122], [9.205, 6.426, 12.731], [9.317, 5.99, 14.251], [1.399, 8.89, 14.066], [8.983, 7.232, 15.018], [7.09, 5.978, 19.657], [9.613, 3.185, 16.207], [0.247, 5.491, 14.495], [0.965, 4.488, 16.415], [4.505, 8.008, 14.869], [8.393, 8.272, 16.781], [1.831, 7.509, 20.67]]}, "structure_after_r2SCAN": {"cell_angstrom": [10.5, 10.5, 30.0], "elements": "O Si O O O O Si O O O Si O O O Si O O Si O Si O Si O O O Si O Si Si O Si Si O O O O Si O O O O O Si O O O O O Si Si Si Si O O O O O O O O Si O O Si Si Si O O Si O Si O Hf O O O Hf Hf Hf O O O Hf Hf O O O Hf Hf O O Hf O O O O Hf O O Hf Hf Hf O O O O O O Hf O Hf O O O O O Hf O Hf Hf O Hf O Hf O O O O O O Hf O Hf O O O O O Hf Hf O O O O O O P Tb O O O O Tb Tb O O P O O O O O Tb O Tb Tb", "tags": "1010111101100101101110101000101111011100001000010010101001000001011011002222222111221221121211111221122211222111212121212121212122112212121112111111111111111111111111", "positions_angstrom": [[4.63, 3.785, 12.258], [9.276, 6.598, 9.0], [4.675, 8.674, 11.232], [2.996, 5.014, 5.283], [5.395, 5.07, 10.114], [6.739, 10.289, 10.957], [5.389, 9.206, 14.81], [10.169, 10.239, 12.521], [1.563, 6.036, 7.014], [8.556, 6.12, 10.316], [1.234, 9.852, 12.76], [9.256, 2.443, 7.568], [2.486, 1.594, 9.007], [7.941, 1.126, 13.609], [8.118, 1.306, 7.456], [8.753, 1.405, 11.104], [2.323, 3.254, 13.004], [5.619, 5.34, 8.554], [2.095, 9.421, 11.45], [3.585, 9.832, 10.79], [7.014, 4.988, 12.064], [3.418, 9.474, 7.537], [9.966, 9.386, 15.98], [8.483, 7.932, 8.482], [7.458, 1.803, 16.937], [4.455, 5.193, 5.986], [5.246, 6.572, 5.624], [1.819, 4.564, 6.35], [5.929, 4.077, 11.291], [4.248, 5.209, 7.644], [0.95, 8.901, 15.695], [1.704, 2.796, 9.797], [8.348, 4.799, 14.382], [1.88, 0.816, 13.281], [0.328, 7.123, 8.946], [7.075, 7.695, 11.786], [9.187, 1.058, 12.633], [2.677, 3.92, 10.467], [0.644, 3.569, 8.855], [4.739, 2.2, 7.7], [10.146, 8.079, 6.572], [4.772, 8.794, 6.961], [6.143, 9.032, 11.813], [6.522, 4.073, 8.035], [7.016, 1.912, 6.422], [3.622, 9.763, 9.14], [6.17, 6.789, 8.082], [6.438, 2.589, 10.935], [5.922, 2.996, 6.944], [5.887, 7.631, 6.708], [7.274, 1.245, 10.477], [8.675, 8.676, 7.056], [1.984, 10.049, 16.195], [8.685, 10.321, 7.105], [1.016, 2.04, 11.044], [0.257, 4.085, 6.247], [2.465, 3.141, 6.872], [6.052, 9.509, 13.35], [2.119, 8.528, 7.39], [7.323, 1.287, 8.871], [10.026, 3.853, 7.701], [3.101, 0.407, 6.804], [5.366, 3.873, 5.684], [3.081, 4.367, 11.983], [0.922, 7.451, 7.453], [7.909, 6.32, 11.758], [10.181, 2.289, 13.192], [9.201, 5.213, 8.101], [1.177, 2.164, 12.637], [2.85, 5.835, 12.427], [3.167, 1.871, 7.552], [7.318, 8.254, 6.218], [9.678, 2.056, 23.024], [8.323, 9.059, 24.485], [3.072, 5.555, 24.495], [8.323, 5.555, 24.486], [9.691, 5.554, 23.018], [7.021, 3.803, 24.124], [9.691, 9.056, 23.016], [10.177, 2.076, 20.948], [3.125, 4.966, 15.572], [5.451, 2.658, 15.236], [1.776, 7.305, 24.125], [7.028, 7.306, 24.116], [4.908, 4.784, 20.677], [8.264, 0.319, 22.535], [5.873, 2.057, 24.553], [0.076, 0.326, 19.97], [8.449, 7.423, 20.266], [3.015, 3.798, 22.544], [3.084, 4.06, 18.271], [1.768, 0.307, 24.132], [1.552, 9.52, 20.476], [6.794, 8.549, 20.237], [6.64, 2.003, 20.765], [0.215, 3.732, 18.342], [4.189, 3.684, 16.621], [0.62, 2.056, 24.554], [5.544, 3.803, 22.74], [2.298, 0.987, 17.427], [6.876, 3.884, 20.712], [4.438, 5.556, 23.022], [0.295, 3.803, 22.742], [5.883, 5.561, 24.544], [9.43, 9.177, 20.935], [1.93, 1.574, 19.559], [3.027, 7.308, 22.54], [5.542, 0.31, 22.74], [4.426, 2.057, 23.031], [8.661, 0.617, 19.26], [4.924, 8.513, 19.1], [9.53, 5.693, 20.922], [5.884, 9.054, 24.546], [6.011, 7.234, 17.848], [5.553, 7.307, 22.728], [6.1, -0.08, 18.682], [7.021, 0.308, 24.123], [1.641, 4.966, 20.512], [4.438, 9.057, 23.024], [5.802, 0.749, 16.842], [3.064, 2.058, 24.513], [7.198, 0.1, 20.381], [8.265, 3.796, 22.536], [10.354, 3.982, 20.214], [0.631, 5.559, 24.549], [4.585, 0.119, 15.137], [3.072, 9.058, 24.496], [4.087, 2.05, 20.944], [0.294, 0.31, 22.741], [3.013, 0.319, 22.545], [9.219, 2.261, 17.856], [9.348, 7.759, 18.649], [1.77, 3.803, 24.131], [8.315, 2.057, 24.504], [6.507, 9.378, 16.018], [0.305, 7.306, 22.732], [4.299, 1.787, 17.576], [8.278, 7.308, 22.531], [3.209, 0.282, 20.41], [3.28, 3.794, 20.169], [3.537, 9.982, 18.546], [0.63, 9.053, 24.547], [0.236, 0.881, 17.988], [7.904, 5.844, 17.1], [3.542, 7.193, 19.414], [5.757, 4.666, 17.677], [6.693, 5.842, 17.986], [4.149, 1.606, 13.541], [2.341, 2.51, 16.108], [8.421, 3.497, 19.452], [4.03, 0.684, 11.562], [1.396, 7.417, 16.119], [2.717, 6.778, 14.429], [7.793, 2.827, 14.94], [4.466, 9.262, 20.954], [9.26, 6.298, 12.66], [9.383, 5.879, 14.182], [1.36, 8.796, 13.979], [9.036, 7.136, 14.92], [7.112, 5.781, 19.522], [9.693, 2.956, 16.087], [0.312, 5.386, 14.432], [1.03, 4.291, 16.317], [4.523, 7.89, 14.798], [8.384, 8.137, 16.684], [1.815, 7.272, 20.492]]}, "notes_on_the_results": {"known_limit": "Where our DFT code holds a lanthanide's 4f shell in the core, it uses pslibrary's PAW files with an added f projector. That projector was set by agreement with VASP, so a repeat in VASP isn't wholly independent. "}, "run_times": ["melt and quench of 2 cells with the learned potential PET-MAD, 64 runs (166 atoms): 2,420 to 5,360 s each on 4 vCPUs (AMD EPYC, Intel Xeon).", "r²SCAN relaxation in our DFT code, 128 runs (166 atoms): 146 to 1,028 s each on 16 vCPUs (AMD EPYC, Intel Xeon).", "HSE06 single point in our DFT code, 4 runs (166 atoms): 544 to 955 s each on 16 vCPUs (AMD EPYC, Intel Xeon)."]}